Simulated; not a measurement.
{"formula": "CaMn2AsN", "space_group": "Cmcm", "property": "electric field gradients and quadrupole couplings", "method": {"name": "r²SCAN", "program": "dft", "known_error": "In our tests on 74 crystals, none a known magnet or with a U, 83 quadrupole couplings lay typically 10% from the measured ones, but small ones can be far off, and in four salts with nearly degenerate d orbitals Fe's Mössbauer splittings were mostly 1.6 to 3 times too large."}, "notes": ["The gradients are for atoms at rest. Vzz is the tensor's principal value of largest size. A coupling is the size of eQVzz/h, for the isotope's tabulated quadrupole moment Q (Stone, IAEA, INDC(NDS)-0833, 2021).", "The gradients are those of the magnetic state, whose order, uneven filling of the orbitals or slight distortion can give a site a gradient or an asymmetry that the structure's symmetry forbids. Where it makes a site's atoms differ, the largest is given. An NQR line leaves out the hyperfine field of that order, which would split it.", "The remaining notes are on the crystal's structure and ground state.", "r²SCAN can choose the wrong magnetic order, or give one to a crystal that really has none."], "caution": "The crystal's structure or ground state is in some doubt; see the notes after the results.", "values": {"sites": {"Ca": {"Vzz_1e21_V_per_m2": 2.75, "asymmetry": 0.42, "isotope": "43Ca", "quadrupole_coupling_size_MHz": 2.71, "highest_NQR_line_MHz": 0.571}, "Mn": {"Vzz_1e21_V_per_m2": -7.91, "asymmetry": 0.46, "isotope": "55Mn", "quadrupole_coupling_size_MHz": 63.1, "highest_NQR_line_MHz": 18.2}, "As": {"Vzz_1e21_V_per_m2": 2.32, "asymmetry": 0.44, "Vzz_axis": "along c", "isotope": "75As", "quadrupole_coupling_size_MHz": 17.4, "highest_NQR_line_MHz": 9.0}, "N": {"Vzz_1e21_V_per_m2": -1.62, "asymmetry": 0.54, "isotope": "14N", "quadrupole_coupling_size_MHz": 0.8, "highest_NQR_line_MHz": 0.708}}}, "structure": {"cell": {"a": 3.763, "b": 11.662, "c": 7.257}, "sites": [["Ca", "4c", 0, 0.4666, 0.25], ["Mn", "8f", 0, 0.1573, 0.0527], ["As", "4c", 0, 0.7368, 0.25], ["N", "4a", 0, 0, 0]], "relaxed_in": "r²SCAN", "starting_structure": "a calculated one, made by putting other elements into a structure from the Materials Project or the Crystallography Open Database and relaxing it with the learned potential PET-OMat"}, "ground_state": {"method": "r²SCAN", "program": "dft", "energy_above_hull_meV_per_atom": 5, "magnetic_order": "antiferromagnetic"}, "notes_on_the_results": {"notes": ["By Löwdin's projections, As's p orbital along the axis of Vzz holds 1.44 electrons, and the two across it 1.45 each on average. These counts move charge from anions to cations, so they compare only between sites with like neighbours, and to about 0.03 electron. In our tests an imbalance of under 0.2 electron followed the gradient poorly.", "The remaining notes are on the crystal's structure and ground state.", "Without a U, the gap in r²SCAN of a compound with moments on an open d shell can be several times too narrow."]}, "run_times": {"this_property": ["r²SCAN single point with electric field gradients (10 atoms, 240 k-points, spin-polarised): 61 s on 4 vCPUs (AMD EPYC).", "r²SCAN single point (10 atoms, 240 k-points, spin-polarised): 67 s on 4 vCPUs (AMD EPYC).", "Together these used 8.5 vCPU-minutes."]}}